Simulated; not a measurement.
{"formula": "MnAl2", "space_group": "Cmcm", "property": "magnetic ground state among collinear orders", "method": {"name": "r²SCAN", "program": "dft", "known_error": "On metals of V to Ni other than oxides and halides in our tests, it told rightly whether a magnet has a net moment or is an antiferromagnet in 82 of 96, made strong magnets' net moments 14% too large on average, and gave moments to 13 of 22 that have no magnetic order. Its competing phases and elements may have used one too. Put on one zero, their energies agreed within 0.13 meV per atom in nine of ten, but about one magnetic run in fifty ended in another state."}, "notes": ["The moments are spins alone, and a site's is that within a sphere whose radius is about 0.4 of its atom's shortest bond.", "A label such as Al1 counts that element's sites, in the structure's order.", "r²SCAN can give a metal moments that are too large, or that the real one lacks, and can choose the wrong order."], "caution": "Some of these results are doubtful; see the notes after them.", "values": {"magnetic_order": "antiferromagnetic", "kind_of_order_is_decided_in_this_method": true, "net_moment_μB_per_formula_unit": 0.0, "site_moments_μB": {"Mn": [2.96, -2.96], "Al1": [0.13, -0.13]}, "list_of_orders": [{"order": "the ground state's order (spins opposed in none of the Mn–Mn pairs at 2.81 Å, none at 3.71 Å, all at 4.73 Å and all at 6.30 Å)", "energy_meV_per_magnetic_atom": -110}, {"order": "spins opposed in all of the Mn–Mn pairs at 2.81 Å, none at 3.71 Å, all at 4.73 Å and none at 6.30 Å", "energy_meV_per_magnetic_atom": -73}, {"order": "spins opposed in none of the Mn–Mn pairs at 2.81 Å, all at 3.71 Å, half at 4.73 Å and half at 6.30 Å", "energy_meV_per_magnetic_atom": -6.1}, {"order": "spins opposed in all of the Mn–Mn pairs at 2.81 Å, none at 3.71 Å, none at 4.73 Å and all at 6.30 Å", "energy_meV_per_magnetic_atom": -0.4}, {"order": "parallel spins", "energy_meV_per_magnetic_atom": 0}]}, "structure": {"cell": {"a": 3.745, "b": 12.027, "c": 3.76}, "sites": [["Mn", "4c", 0, 0.089, 0.25], ["Al", "4c", 0, 0.4238, 0.25], ["Al", "4c", 0, 0.7497, 0.25]], "relaxed_in": "r²SCAN", "starting_structure": "a calculated one from the Alexandria database"}, "ground_state": {"method": "r²SCAN", "program": "dft", "energy_above_hull_meV_per_atom": 0}, "notes_on_the_results": {"notes": ["By their coarse meshes of k-points, the list's energies can be several meV off.", "Spins are parallel out to 3.75 Å, and opposed in half of the Mn–Mn pairs at 4.70 Å and in none at 5.31 Å. The spins form alternating (100) layers, 1.9 Å apart.", "This is the lowest state found from 15 collinear starts. The list's distances and energies, per Mn, are from rougher runs with fewer k-points, on the structure relaxed from parallel spins. With the two compared states relaxed and with the full k-points, this state lies 118 meV per Mn below parallel spins. The list leaves out further states, from +63 up."]}}